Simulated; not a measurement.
{"formula": "CuAlBr4", "space_group": "P-42c", "property": "point defect", "of": {"defect": "interstitial Br"}, "method": {"name": "DD-RSH-CAM supercell at one k-point, with the atoms held where r²SCAN+rVV10 left them after a search in PBEsol, and corrected for its size", "program": "VASP 6.6.1, with our DFT code for the band gap and the permittivities, and pydefect 0.10.1 for the correction"}, "notes": ["Charges from +1 to −1 were calculated, in a supercell of 48 atoms whose images lie 11.2 Å apart. There, at one mean-value k-point, away from Γ, VASP relaxed ten defect structures with PBEsol, and then, with r²SCAN+rVV10, the best at each charge that the defect held. A relaxation stops, often at its first step in the second functional, once it is predicted to gain under 4 meV more in the first or 8 meV in the second, and that gain is counted. One that runs out of steps may have up to 50 meV left. The size correction (after Kumagai and Oba) uses a static permittivity of 4.6 to 5.6 by axis.", "Each charge's spin was chosen at a k-point that splits degenerate levels, and in PBEsol unless another came close there, so a higher one may be the true one. Only its likeliest places were calculated, so a lower one may have been missed. Only the nearest neighbours are listed, so longer bonds may be left out.", "The remaining notes are on the crystal's structure and ground state.", "r²SCAN+rVV10 puts Cu's and Ag's filled d levels too high, so such a compound's gap is typically 1 to 2 eV too narrow, and can close."], "caution": "Some of these results are doubtful; see the notes after them.", "values": {"host_band_gap_eV": 6.12, "stable_charges": [0, -1], "transition_levels": [{"charges": "0/-1", "above_valence_band_eV": 3.51, "below_conduction_band_eV": 2.6}]}, "structure": {"cell": {"a": 5.617, "c": 10.573}, "sites": [["Cu", "2e", 0, 0, 0], ["Al", "2b", 0.5, 0, 0.25], ["Br", "8n", 0.2479, 0.265, 0.6267]], "relaxed_in": "r²SCAN+rVV10", "starting_structure": "a measured one from the Crystallography Open Database"}, "ground_state": {"method": "r²SCAN+rVV10", "program": "our DFT code", "energy_above_hull_meV_per_atom": 0, "magnetic_order": "none"}, "notes_on_the_results": {"notes": ["VASP then ran DD-RSH-CAM on four of the defect's structures and on the perfect cell, with the atoms held. Those are the states that were stable in r²SCAN or might become so, and the hybrid hasn't tested any other charge. The valence-band top is the perfect cell's highest level, moved by r²SCAN's step from its k-point to the true top, and the gap of 6.1 eV is DD-RSH-CAM's by our DFT code. DD-RSH-CAM's share of exact exchange falls from 100% at short range to 28% at long range, which is the inverse of the crystal's electronic permittivity, and is half way between at 0.4 Å. In our tests DD-RSH-CAM gives Cu₂O its measured gap, but makes those of CuCl, CuBr and CuI 0.5 to 0.8 eV too wide.", "As the Fermi level rises through the gap, the defect's charge goes from 0 to −1. (0/−1) lies 3.51 eV above the valence-band top and 2.60 eV below the conduction-band bottom. No positive state was found to be stable in the gap (though the crossing (+1/0) lies only 0.38 eV inside the valence band).", "Counting from the valence-band top, the study from r²SCAN+rVV10's energies, in HSE06's gap of 4.0 eV, has (+1/0) unsettled at 0.17 eV; (0/−1) at 1.75 eV. That puts (0/−1) 2.23 eV below HSE06's conduction-band bottom. That study's energy at a charge of 0 isn't plain r²SCAN's, whose self-interaction tends to spread a carrier. The trapped hole's energy is taken from its orbital, as calculated in the same structure without that carrier.", "At a charge of −1, it has 1 Cu at 2.39 Å and 1 Al at 2.41 Å, and 2 Br atoms have moved 0.8 to 1.0 Å away from it. At a charge of 0, with one unpaired electron and 85% of the atoms' spin on one Cu, it has 1 Cu at 2.34 Å and 1 Al at 2.47 Å, and 2 Br atoms have moved 0.9 to 1.0 Å away from it.", "At a charge of +1, DD-RSH-CAM leaves a force of 1.6 eV/Å, net of any in the perfect cell, on an atom of a localised state that misses being stable by 0.38 eV, so that state might gain up to some tenths of an eV by relaxing. With self-interaction taken out, the study in r²SCAN traps a hole 1.75 eV from the valence-band top, at a charge of 0. Methods can differ by half an eV or more on such a carrier, even on one structure."], "on_the_method": {"known_error": "This sort of defect wasn't checked systematically, but donors' levels deeper than 0.1 eV were 0.4 eV from measured ones on average, and anion vacancies' 0.2 eV."}}, "run_times": {"this_property": ["Our DFT code, r²SCAN DFPT permittivity and Born charges with their ground state (12 atoms, 75 k-points, further k-points of its own for the field's response): 14 s on 16 vCPUs (AMD EPYC).", "Our DFT code, RPA@r²SCAN dielectric matrix at one q-point with its ground state (12 atoms, 2 k-points, 1,392 empty bands, 150 eV screening cutoff): 35 s on 16 vCPUs (AMD EPYC).", "Our DFT code, DD-RSH-CAM single point (12 atoms, 32 k-points): 49 s on 16 vCPUs (Intel Xeon).", "Our DFT code, DD-RSH-CAM's screened stand-in single point with band energies (12 atoms, 32 k-points, bands at 1 k-point): 55 s on 16 vCPUs (Intel Xeon).", "Our DFT code, r²SCAN single point, 2 runs (12 atoms): 8 s (36 k-points) and 15 s (128 k-points) on 4 vCPUs (AMD EPYC).", "Our DFT code, r²SCAN single point with band energies, 3 runs (12 atoms): from 6 s (36 k-points, bands at 6 k-points) to 17 s (36 k-points, bands at 43 k-points) on 4 vCPUs (AMD EPYC), summing to 37 s.", "Our DFT code, HSE06 single point with band energies (12 atoms, 32 k-points, bands at 1 k-point): 52 s on 16 vCPUs (AMD EPYC).", "Our DFT code, r²SCAN DFPT Γ-point phonons, permittivity and Born charges with their ground state (12 atoms, 75 k-points, further k-points of its own for the field's response): 38 s on 16 vCPUs (AMD EPYC).", "pydefect, finite-size charge corrections, 17 runs: 1 to 2 s each on 4 vCPUs (AMD EPYC), summing to 33 s.", "Its runs, timed or not, include those on the perfect crystal, and the semilocal search for the defect's structures."]}}